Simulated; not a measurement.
{"formula": "Sr6PdP2N", "space_group": "P2_1/c", "property": "orbital make-up of the electronic states", "method": {"name": "r²SCAN+rVV10, with Löwdin's projections of the states", "program": "our DFT code", "known_error": "In our tests on 61 crystals, our DFT code and VASP agreed within 0.05 eV on a centre and 1 point on a share nine times in ten, but another choice of orbitals often changes a share by 10 to 60% of itself, and typically moves a centre by 0.1 eV, or by 0.3 for an early metal's d and 0.7 for a metal's p."}, "notes": ["Our DFT code projects the states on free atoms' orbitals, made orthogonal by Löwdin's method, and our own script averages over energy, so counts and shares are approximate.", "A shell's centre is the mean energy of the middle 80% of its filled states, over all its element's atoms, and its marks are the means around their 10% and 90% points. Its count includes its share of the bonds, so a formally empty shell has one too.", "What a shell has below the lowest energy that is counted, as in the 2s bands of N, O and F, is left out, so its count can be short.", "Energies are from the valence-band top, and states are counted down to −12 eV. A shell may have gaps between its marks, so its centre is a mean and needn't be a level. Weight in a distant band can pull a mark far out, and the centre too.", "The shares of the highest filled and the lowest empty state are means over any states that are degenerate with them. Those within 0.3 eV can differ, since a flatter band nearby can outweigh that state.", "The rest of the states lies in shells that aren't named, such as most elements' outer s, or in no orbital, as between the atoms. Most metals' empty p shells aren't projected on, so their neighbours' counts and shares take in part of that weight.", "The empty d shell of Sr is projected on for the shares, and not for the counts.", "The d shell of Sr is wide enough to take in part of the neighbours' states, so its weight in the filled states can be too high.", "The remaining notes are on the crystal's structure and ground state.", "r²SCAN+rVV10 can choose the wrong magnetic order, or give one to a crystal that really has none."], "values": {"filled_shells": {"Pd 4d": {"electrons_per_atom": 9.8, "centre_eV": -2.81, "lower_mark_eV": -3.0, "upper_mark_eV": -2.4}, "P 3p": {"electrons_per_atom": 4.9, "centre_eV": -2.13, "lower_mark_eV": -3.0, "upper_mark_eV": -1.5}, "N 2p": {"electrons_per_atom": 4.8, "centre_eV": -1.92, "lower_mark_eV": -2.8, "upper_mark_eV": -1.5}}, "shares_within_0.3_eV_of_the_valence_band_top_percent": {"Sr 4d": 59, "P 3p": 11, "N 2p": 3, "the rest": 27}, "shares_within_0.3_eV_of_the_conduction_band_bottom_percent": {"Sr 4d": 58, "P 3p": 7, "N 2p": 3, "Pd 4d": 1, "the rest": 32}, "shares_of_the_highest_filled_state_percent": {"Sr 4d": 57, "P 3p": 6, "N 2p": 3, "the rest": 34}, "shares_of_the_lowest_empty_state_percent": {"Sr 4d": 58, "P 3p": 5, "N 2p": 2, "the rest": 36}}, "structure": {"cell": {"a": 7.138, "b": 7.839, "c": 12.368, "beta": 123.81}, "sites": [["Sr", "4e", 0.1381, 0.1709, 0.4353], ["Sr", "4e", 0.2659, 0.7076, 0.4306], ["Sr", "4e", 0.4079, 0.0555, 0.2693], ["Pd", "2a", 0, 0, 0], ["P", "4e", 0.2097, 0.0925, 0.7477], ["N", "2d", 0.5, 0, 0.5]], "relaxed_in": "r²SCAN+rVV10", "starting_structure": "a calculated one from the Alexandria database"}, "ground_state": {"method": "r²SCAN+rVV10", "program": "our DFT code", "energy_above_hull_meV_per_atom": 91, "magnetic_order": "antiferromagnetic"}, "notes_on_the_results": {"notes": ["The remaining notes are on the crystal's structure and ground state.", "Each spin is spread over several atoms or lies between them. The spin density's absolute value adds up to 0.95 μB per formula unit, and the moments within atomic spheres, without their signs, to 0.11. The state that counts as parallel spins has a net moment of 1.00 μB per formula unit."]}, "run_times": {"this_property": ["Our DFT code, r²SCAN+rVV10 single point with density of states, 2 runs (40 atoms, 36 k-points, 175-point k-mesh for the density of states, spin-polarised): 7.1 to 9.7 min each on 16 vCPUs (Intel Xeon).", "Of these, the runs added for the analysis of the shells (methods run: r²SCAN+rVV10) used 2.6 vCPU-hours.", "Of these, the runs added for the analysis of the band edges (methods run: r²SCAN+rVV10) used 1.9 vCPU-hours.", "A calculation may also rest on runs that weren't added for it."]}}